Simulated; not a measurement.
{"formula": "Ag2SnTe3", "space_group": "Imm2", "property": "Bader charges", "method": {"name": "r²SCAN+rVV10, with Bader's analysis of the density", "program": "our DFT code", "known_error": "In our tests on over 100 crystals, our DFT code's and VASP's mean charges of an element differed by 0.01 e in the median, and by about 0.3 e at most, in perchlorates, where our DFT code's match a calculation with all the electrons."}, "notes": ["A Bader charge is not an oxidation state: in a salt it's usually smaller, and in an alloy it also counts how the atoms share the space.", "Our own script averages the atoms' charges, and gives any maximum of the density on a bond between two like atoms of a non-metal or metalloid to those atoms.", "Electrons between the atoms, as in an electride, count as an atom's unless the density has a maximum there.", "The values leave out spin–orbit coupling.", "The remaining notes are on the crystal's structure and ground state.", "r²SCAN+rVV10 puts Cu's and Ag's filled d levels too high, so such a compound's gap is typically 0.6 to 1.1 eV too narrow, and can close."], "structure": {"cell": {"a": 4.559, "b": 13.509, "c": 6.414}, "sites": [["Ag", "4d", 0, 0.3336, 0], ["Sn", "2a", 0, 0, 0.0315], ["Te", "2b", 0, 0.5, 0.2583], ["Te", "4d", 0, 0.1709, 0.2625]], "relaxed_in": "r²SCAN+rVV10", "starting_structure": "a calculated one, made by putting other elements into a structure from the Materials Project or the Crystallography Open Database and relaxing it with the learned potential PET-OMat"}, "values": {"mean_charges_e": {"Ag": 0.13, "Sn": 0.78, "Te": -0.35}, "mean_basin_volumes_Å3": {"Ag": 25.3, "Sn": 27.1, "Te": 39.9}}, "ground_state": {"method": "r²SCAN+rVV10", "program": "our DFT code", "energy_above_hull_meV_per_atom": 41, "magnetic_order": "none"}, "run_times": {"this_property": ["Our DFT code, r²SCAN+rVV10 single point with Bader charges (6 atoms, 480 k-points): 37 s on 4 vCPUs (AMD EPYC)."]}}